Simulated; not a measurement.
{"formula": "Ag2Pd(NO2)4", "space_group": "P2_1/c", "property": "band gap", "method": {"name": "HSE06, without phonons or spin–orbit coupling, but for the values that name the coupling", "program": "dft", "known_error": "We have no test on such crystals, and in our tests on nine compounds of Pd, Pt or Ir without moments, none an oxide, fluoride or chloride, HSE06 missed the measured gap by 0.3 eV on average, either way."}, "notes": ["If this gap lies between the filled and the empty d levels of Pd, excitations within that shell can absorb light far below it.", "Coordinates of k are in the reciprocal axes of the conventional cell."], "structure": {"cell": {"a": 7.581, "b": 14.818, "c": 8.542, "beta": 124.35}, "sites": [["Ag", "4e", 0.1437, 0.1593, 0.0726], ["Ag", "4e", 0.2767, 0.5814, 0.2688], ["Pd", "4e", 0.2956, 0.6304, 0.8388], ["N", "4e", 0.0682, 0.5351, 0.772], ["N", "4e", 0.1404, 0.7177, 0.908], ["N", "4e", 0.4453, 0.5454, 0.7597], ["N", "4e", 0.4678, 0.2211, 0.5811], ["O", "4e", 0.0351, 0.6869, 0.9649], ["O", "4e", 0.0914, 0.0182, 0.3916], ["O", "4e", 0.1016, 0.0326, 0.8902], ["O", "4e", 0.1397, 0.6993, 0.3864], ["O", "4e", 0.2945, 0.2127, 0.4297], ["O", "4e", 0.4552, 0.0367, 0.2944], ["O", "4e", 0.4677, 0.0749, 0.8151], ["O", "4e", 0.5045, 0.717, 0.3084]], "relaxed_in": "r²SCAN", "starting_structure": "a calculated one from the Materials Project"}, "values": {"band_gap_eV": 3.54, "gap_type": "direct", "valence_top_at": "zone-boundary point k = (0.5, 0, 0)", "conduction_bottom_at": "zone-boundary point k = (0.5, 0, 0)", "least_direct_gap_eV": 3.54, "band_gap_with_spin_orbit_eV": 3.52}, "ground_state": {"method": "r²SCAN", "program": "dft", "energy_above_hull_meV_per_atom": 71, "band_gap_eV": 2.17, "magnetic_order": "none"}, "notes_on_the_results": {"notes": ["The gap with spin–orbit coupling is HSE06's, less the 0.02 eV that the coupling takes from the gap in r²SCAN on this structure."]}, "run_times": {"this_property": ["HSE06 single point with band energies (60 atoms, 12 k-points, bands at 8 k-points): 62 s on 32 vCPUs (AMD EPYC).", "r²SCAN+SOC single point with band energies (60 atoms, 12 k-points, with a search for the band edges over many further k-points): 57 s on 16 vCPUs (AMD EPYC).", "Together these used 48 vCPU-minutes.", "Of these, the runs added for a study of the band edges with spin–orbit coupling (methods run: r²SCAN+SOC) used 15 vCPU-minutes.", "A calculation may also rest on runs that weren't added for it."]}}